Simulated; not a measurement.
{"material": "amorphous As₅Se₉₅", "nominal_atomic_percent": {"As": 5.0, "Se": 95.0}, "how_its_cells_were_made": "A learned potential (a NEP) cooled 6 melts of about 99 atoms (starting temperature 1200 K) at 0.7 K/ps, under 0.3 GPa, and another, PET-MAD, annealed them. VASP, in r²SCAN+rVV10 without spin, then relaxed each glass's atoms and volume at 0 K. The melts were cooled under a load, which was chosen to bring six trial glasses near their measured densities. So fast a quench leaves more disorder than a real glass has, and the composition may really crystallise or unmix.", "cells": 6, "density": {"method": "The volume that VASP's r²SCAN+rVV10 gave after the learned potential's quench.", "known_error": "It was about 4% under the measured density in 32 chalcogenide glasses and films.", "g_per_cm3": 4.21}, "thermal_conductivity": {"method": "Calculated by the harmonic theory of Allen and Feldman, in r²SCAN+rVV10 without spin, by our plane-wave PAW DFT code. That relaxed each cell's atoms again at its volume, to 0.003 eV/Å, and found its force constants by perturbation theory, at 300 eV and Γ. They were interpolated to 4×4×4 wavevectors, with the long-ranged forces of the Born charges. Those forces are left out in cell 1, where the filled and empty levels at that k-point, which may be a defect's, lie within 0.5 eV, and the levels there are smeared by 0.05 eV. A mode's diffusivity sums its couplings to the others by the heat flux, and we gave that sum's delta function a Gaussian's standard deviation of 0.33 to 0.36 meV, which is four spacings of the lower half of the modes. The modes have Bose–Einstein statistics, and the structure is frozen at every temperature. Anharmonicity, the long free paths of sound waves, any electrons' heat and a film's interfaces are left out.", "known_error": "It usually reads low, and it failed its check on changes. For about 35 chalcogenide glasses and films at room temperature, it gave a median of about 0.75 of the measured value, and 0.6 to 1.15 for eight in ten. Most bulk selenides read about 0.7, as did Ge₂Sb₂Te₅, the best-measured film, while one laboratory's films and two Te-rich glasses mostly read high. It followed the changes among bulk Ge–Ga–Se glasses, but among like tellurides it did worse than assuming none. Other temperatures are unchecked, and many such glasses soften or crystallise below 600 K.", "numerical_tests": "In tests on about ten chalcogenide cells, another k-point moved the value at 300 K by up to 4%, and the recommended 500 eV by about 1% at most. Leaving out the Born charges' forces lowered it by 2 to 6%. VASP's force constants, with our own sum, gave 7% more in one cell. Twice the atoms moved GeSe₂'s by −1 ± 3%.", "cautions": ["Some of these results are doubtful; see the notes after them."], "at_300_k_w_per_m_k": 0.134, "its_standard_error_over_the_cells": 0.002, "by_cell_at_300_k_w_per_m_k": {"1": 0.128, "2": 0.135, "3": 0.133, "4": 0.127, "5": 0.139, "6": 0.141}, "thermal_diffusivity_at_300_k_mm2_per_s": 0.105, "by_temperature_w_per_m_k": {"100 K": 0.124, "150 K": 0.13, "200 K": 0.132, "250 K": 0.133, "300 K": 0.134, "400 K": 0.135, "500 K": 0.135, "600 K": 0.135}, "notes_on_the_results": {"cautions": ["In cell 6, some interpolated modes away from Γ are imaginary, and are left out."]}}, "minimum_thermal_conductivity": {"method": "Cahill and Pohl's formula, for comparison, with the speeds of sound from Voigt's averages of VASP's r²SCAN+rVV10 elastic constants. For those a learned potential proposed how the ions follow a strain.", "known_error": "It reads high. For about 35 chalcogenides, the value at 300 K was a median 1.3 times the measured one, and 1.1 to 2.1 for eight in ten. Such cells' Young's moduli average about 14% under the measured ones, so the speeds are probably a little low.", "longitudinal_and_transverse_speeds_km_per_s": [1.96, 1.02], "at_300_k_w_per_m_k": 0.22, "at_high_temperature_w_per_m_k": 0.23}, "thermodynamics": {"method": "Our harmonic sums over the same r²SCAN+rVV10 modes of our DFT code, at constant volume.", "known_error": "They weren't checked against measurements. They leave out anharmonicity, expansion, the glass transition and the configurational entropy.", "heat_capacity_j_per_g_k": {"100 K": 0.231, "150 K": 0.269, "200 K": 0.287, "250 K": 0.297, "300 K": 0.303, "400 K": 0.308, "500 K": 0.311, "600 K": 0.313}, "vibrational_entropy_at_300_k_j_per_k_and_mole_of_atoms": 44.8, "zero_point_energy_mev_per_atom": 24.2}, "vibrations": {"method": "Our sums over the same harmonic r²SCAN+rVV10 modes and Allen–Feldman diffusivities of our DFT code, with the cells pooled. A participation ratio is 1 where all atoms share a mode's energy equally.", "known_error": "They weren't checked against measurements. In four cells of various glasses, VASP's wavenumbers agreed within about 5 cm⁻¹ (root mean square). So small a cell describes the lowest band poorly, and overstates a localised mode's participation ratio.", "columns": ["per cent of the modes", "their mean diffusivity in mm²/s", "per cent of the conductivity at 300 K", "their mean participation ratio at Γ", "per cent of the infrared intensity at Γ, by the Born charges of cells 2, 3, 4, 5 and 6"], "by_wavenumber_per_cm": {"0 to 20": [4.4, 0.359, 15.8, 0.47, 0.5], "20 to 40": [12.2, 0.234, 28.5, 0.52, 2.1], "40 to 60": [12.7, 0.167, 21.1, 0.5, 3.6], "60 to 80": [10.5, 0.125, 12.9, 0.44, 6.3], "80 to 100": [8.5, 0.096, 8.1, 0.38, 6.0], "100 to 120": [8.6, 0.072, 6.0, 0.31, 6.7], "120 to 140": [7.4, 0.039, 2.8, 0.24, 5.9], "140 to 160": [1.7, 0.01, 0.2, 0.12, 1.3], "160 to 180": [0.5, 0.003, 0.0, 0.03, 3.9], "180 to 200": [1.3, 0.009, 0.1, 0.05, 9.6], "200 to 220": [5.0, 0.015, 0.7, 0.11, 11.9], "220 to 240": [7.5, 0.023, 1.6, 0.15, 17.7], "240 to 260": [9.1, 0.019, 1.6, 0.16, 11.6], "260 to 280": [8.9, 0.011, 0.9, 0.11, 10.8], "280 to 300": [1.6, 0.002, 0.0, 0.04, 2.1], "300 to 320": [0.2, 0.001, 0.0, 0.03, 0.0]}}, "dielectric_response": {"method": "Perturbation theory in r²SCAN+rVV10 by our DFT code, on one shifted k-point, with the ions' part from the harmonic modes at Γ. One soft mode can dominate that part in a cell, so these are medians over cells 2, 3, 4, 5 and 6.", "known_error": "These weren't checked against measurements, and defect levels in a quenched cell's gap can inflate them. In 99 chalcogenide cells the electronic constant was a median 6% above that of a method in VASP, and the static one 9%. In cells 2, 4 and 5, the program warned that the k-points may be too few for this response.", "electronic_dielectric_constant": 7.69, "static_dielectric_constant": 9.74, "mean_born_charges_e": {"As": 1.55, "Se": -0.09}}, "run_times": ["r²SCAN+rVV10 relaxation, perturbation theory and Allen–Feldman sums in our DFT code (97 atoms): 898 s on 16 vCPUs (AMD EPYC).", "r²SCAN+rVV10 relaxation, perturbation theory with a field and Allen–Feldman sums in our DFT code, 5 runs (97 to 101 atoms): 1,184 to 3,105 s each on 16 vCPUs (AMD EPYC)."]}